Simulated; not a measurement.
{"formula": "ScNiAl3", "space_group": "Pnma", "property": "optical response and colour of a metal", "method": {"name": "r²SCAN", "program": "dft", "known_error": "In our tests on 21 metals, its reflectance near 633 nm missed the measured one by 4 percentage points in the median, but by 19 to 28 in copper, TiN and AuAl₂, and in an earlier test by 38 in VN."}, "notes": ["The spectrum is that of independent particles, without local fields or spin–orbit coupling. The free electrons' damping isn't calculated, but taken as 0.1 eV. The transitions between bands are smeared by 0.1 eV, and their lifetimes, which would smooth peaks and dips, are left out.", "A reflectance is a flat surface's at normal incidence, and the colour is that of its mirror reflection in daylight. They and ε are means over polarisations. The film is free-standing and has that mean ε, and the sunlight is AM1.5G. The sphere is far smaller than the wavelength, and a value for a range is a mean over photon energy. The dip is the lowest clear local minimum from 390 to 750 nm, and its place is only rough.", "The lowest plasmon is taken as the first energy at which ε₁ rises through zero with an ε₂ under 2, or under 5 if that zero is sharp. The strongest peak of energy loss can lie far higher. Over 8 eV ε₁ often grazes zero, so the plasmon can be many eV wide, and another zero could have counted. Its energy hasn't been tested against measurement."], "structure": {"cell": {"a": 7.977, "b": 3.909, "c": 10.352}, "sites": [["Sc", "4c", 0.1883, 0.25, 0.0064], ["Ni", "4c", 0.1144, 0.25, 0.3586], ["Al", "4c", 0.0553, 0.25, 0.584], ["Al", "4c", 0.3521, 0.25, 0.718], ["Al", "4c", 0.3941, 0.25, 0.2906]], "relaxed_in": "r²SCAN", "starting_structure": "a calculated one from the Alexandria database"}, "values": {"unscreened_plasma_energy_of_free_electrons_eV": 3.56, "least_unscreened_plasma_energy_over_polarisations_eV": 2.24, "polarisation_of_plasmon_and_onset": "along b", "lowest_plasmon_eV": 15.74, "interband_onset_eV": null, "reflectance_percent": {"450 nm": 53, "550 nm": 49, "633 nm": 51, "650 nm": 52}, "permittivity_at_633_nm": {"ε1": 0.58, "ε2": 18}, "dip_in_reflectance": {"wavelength_nm": 560, "reflectance_percent": 49}, "interband_ε2": {"0.5 eV": 76, "0.75 eV": 41, "1 eV": 32, "1.25 eV": 27, "1.5 eV": 26, "2 eV": 18, "3 eV": 16, "5 eV": 9.6}, "colour_CIELAB": {"L*": 76, "a*": 2, "b*": -3, "C*": 4}, "sunlight_absorbed_by_an_opaque_piece_percent": 42, "daylight_through_a_10_nm_film_percent": 25, "width_of_hyperbolic_range_eV": 0.0, "absorption_of_a_small_sphere_in_water_um2_per_um3": {"400 to 700 nm": 14, "700 to 1350 nm": 5.6}, "mean_interband_ε2_from_800_to_2500_nm": 36}, "ground_state": {"method": "r²SCAN", "program": "dft", "energy_above_hull_meV_per_atom": 36, "magnetic_order": "none"}, "notes_on_the_results": {"notes": ["The free electrons' plasma energy is 3.56 eV (2.9 along a, 4.9 along b and 2.2 along c). The plasmon is given for light polarised along b, where the crystal conducts best. That polarisation's ε₁ first rises through zero at 1.47 eV, but with an ε₂ of 18 that is too damped to count as a plasmon. The lowest zero that is sharp, or has little loss, is the plasmon at 15.74 eV.", "For light polarised along b, the ε₂ of the transitions between bands is already over 1 at 0.3 eV, the lowest energy that is looked at, so no onset is given. A clear window, in which it stays under 1 just above the plasmon, is looked for only where the plasmon lies under 5 eV.", "At 633 nm, by axis, ε is 0.63 + 20i along a, 1.8 + 17i along b and −0.74 + 18i along c. Depending on the polarisation, it reflects 53% along a, 49% along b and 53% along c, a contrast of 4 points.", "The absorption of a small sphere of it in water has no strong, clear peak between 0.5 and 5 eV, but rises to 55 μm² per μm³ by 5 eV. The sphere's plasmon needs ε₁ near −3.5 and a small ε₂.", "From 0.83 eV to 2.01 eV, ε₁ is negative for one polarisation and positive for another, and that is the widest of several such stretches. But to count as hyperbolic it has to be larger in size than ε₂ in both, and no such range is 0.05 eV wide. Within that stretch it comes nearest at 1.08 eV, where ε is 10 + 36i along a, −11 + 20i along b and −9.4 + 39i along c."]}, "run_times": {"this_property": ["r²SCAN single point with independent-particle optics (20 atoms, 192 k-points, 96-point k-mesh for the optics, 217 bands, k·p interpolation between the k-points): 55 s on 16 vCPUs (AMD EPYC)."]}}